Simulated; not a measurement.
{"defect": "a dangling bond on N, backed by three Ga", "place": "1.1 Å into the GaN from interface 2, GaN(1-100) under Si₃N₄", "stack": "Si₃N₄ on GaN(1-100)", "series": ["the dangling bonds of one stack, in a stack of Si₃N₄ on GaN(1-100)"], "model": "The clean cell has 298 atoms and is 12.7 × 10.4 Å in the plane. It repeats 13 Å of GaN and 11 Å of amorphous Si₃N₄, with no vacuum. In the plane the GaN has r²SCAN's lattice constant (a = 3.184 Å). The film is one small, fully bonded network of about 2.8 g/cm³, which stands in for the glass. 10% of its atoms are H, which its band edges and permittivity leave out. Each face has seven Ga–N and seven N–Si bonds to the film. In r²SCAN the highest filled level, which lies mostly on N in the film, is 0.8 eV over the channel's valence edge. One H bridges Ga and Si. The cell is one of 48 networks that were annealed by switching bonds under a model of springs, with 18 H atoms on chosen sorts of site. The learned potential PET-MAD relaxed the lowest, and r²SCAN chose among eight for a low energy, a clean gap, a small field in the channel and a usual density. The cell was aged until 47 anneals and pushes with PET-MAD proposed nothing that r²SCAN put 0.01 eV lower. r²SCAN then relaxed its atoms and its period. A real interface has many local structures, and this is only one.", "method": "Plane-wave PAW DFT in our DFT code, with waves that fade out about a cutoff of 510 eV and end at 561, the one k-point (¼, ¼, ¼) and 0.01 eV of Gaussian smearing. The meta-GGA r²SCAN and the screened hybrid HSE06 each relaxed all the atoms, at a fixed lattice. The learned potential PET-MAD, which knows no charge, relaxed 12 starts near this site and proposed one form. Rough neutral single points, and then the relaxed states' orbitals, suggested which charges could be stable with the Fermi level between about 0.0 and 4.8 eV on HSE06's scale below. No charge past ±4 was tried, nor past ±2 in a cell that differs from the clean one only by an O atom or an added H. r²SCAN relaxed the likeliest forms, and some that were built by rule, with the charge +1, 0 or −1. HSE06 relaxed the lowest of them and further starts, with the charge +1, 0 or −1. Each charge's lowest state was then solved again, in every functional, with a free spin and a search for lower electronic states. A charge counts only if it stays at the defect. Its periodic images are removed by this study's own solution of Komsa and Pasquarello's model, with a Gaussian charge and a fitted dipole between layers of calculated permittivity, lined up at the far atoms. As a check, HSE06 relaxed each state again in a cell of twice the area, without that search. A layer's band edges are calculated apart, in the same functional on a k-mesh, and lined up by the potential at its inner atoms. They are the bulk material's, and lack a thin layer's confinement, though a monolayer's are those of the lone sheet. A crystal's have r²SCAN's shift from spin–orbit coupling, which nothing else has, and a glass's lie in the tails of its bands. No energy has vibrations or temperature.", "known_errors": "Against 10 measured levels of dangling bonds at Si and SiC under SiO₂, HSE06 was 0.58 eV off on average (28% of the gap). That failed our check, as it did no better between like cases than predicting no change. On Si its +1/0 levels were on average 0.31 eV too low (28%), and its 0/−1 levels 0.13 eV too high (12%). On SiC those of a C adatom over a second-layer C, which may not be the measured centre, were 2.01 eV too high (62%). On the hollow site, which was tried afterwards, its +1/0 level was 0.43 eV too low (13%), and its 0/−1 level 0.92 eV too high (28%). Against 46 measured levels of main-group defects in bulk crystals, placed in the middle of such stacks' channels, HSE06 gave a value for 43, and was 0.13 eV off on average (7% of the gap). That missed our marks, but beat predicting no change between like cases. Against 24 measured levels of transition metals placed likewise, HSE06 was 0.18 eV off on average (13% of the gap). That passed our check. Against 9 measured levels in insulators, which are less surely assigned, HSE06 gave a value for 7, and was 0.54 eV off on average (8% of the insulator's calculated gap), mostly too low. That missed our marks, but beat predicting no change between like cases. Against 36 measured valence offsets at insulators, HSE06 was 0.73 eV off on average (36% of their size), mostly too low. That missed our marks, but beat predicting no change between like cases. HSE06's isotropic hyperfine couplings were a median of 22% from 9 measured ones. That missed our marks, but beat predicting no change between like cases. At the nitride's K centre (a dangling bond on Si with three N behind it), HSE06 had the neutral's spin on that Si, as measured, at 6 of 6 sites, and the measured negative U at 2 of 6 sites (with no value at 1). The mean of its two levels was 1.22 eV too low (27% of the gap). This is no independent check. A 4×4 k-mesh moved r²SCAN's formation energies of seven defects by up to 0.03 eV (about 1%) in a stack on Si that is 12 Å wide, and a Si vacancy's by 0.18 eV (about 5%) in one of 11 Å. The search for forms had one round unless the method says two, and it can miss a lower one, above all in a glass. After one round, a harder search put some charge over 0.1 eV lower in r²SCAN in 18 of 70 random defects, by 0.55 eV on average (19% of those formation energies) and up to 1.3. After two, a third round did so in 8 of 50 others, by 0.47 eV on average (23% of those formation energies) and up to 1.0. A state with fewer than two unpaired electrons had our DFT code's light search for lower electronic states, and its standard one lowered none of 180 such states. In 139 defects, VASP's r²SCAN levels on the same structures differed by 0.02 eV on average (0.8% of the first layer's HSE06 gap).", "notes": ["It was made by taking an H atom off, so its formation energy counts from the passivated site.", "In HSE06 the valence band of amorphous Si₃N₄ reaches into the gap of GaN, to 1.01 eV, so a level or a Fermi level under that lies in that band."], "conventions": "Edges, levels and orbitals count from each functional's own valence edge of GaN, where that layer comes nearest to the defect. A formation energy has the Fermi level there, and exchanges atoms with H₂ molecules. Atoms keep their numbers in the clean stack. The near atoms' places count from the defect's centre, with z across the layers. Each is at its periodic image nearest that, so a bond may cross the cell's edge. An IAO charge is an atom's charge in our DFT code's intrinsic atomic orbitals. A distortion includes any shift of whole layers against each other, which so small a cell can exaggerate.", "the_site_in_the_clean_stack_in_HSE06": {"atoms": [{"atom": "H164", "bonds_angstrom": ["N 1.019"], "iao_charge": 0.29}, {"atom": "N12", "bonds_angstrom": ["H 1.019", "Ga 1.902", "Ga 1.911", "Ga 1.940"], "bond_angles_degrees": [103.9, 105.2, 109.6, 110.6, 112.6, 114.2], "iao_charge": -0.83}]}, "band_edges_eV": {"HSE06": {"GaN": {"valence": 0.0, "conduction": 3.21}, "amorphous Si₃N₄": {"valence": 1.01, "conduction": 5.45}}, "HISS": {"GaN": {"valence": 0.0, "conduction": 4.06}, "amorphous Si₃N₄": {"valence": 0.95, "conduction": 6.22}}, "TASK": {"GaN": {"valence": 0.0, "conduction": 3.11}, "amorphous Si₃N₄": {"valence": 1.07, "conduction": 5.59}}, "r²SCAN": {"GaN": {"valence": 0.0, "conduction": 2.36}, "amorphous Si₃N₄": {"valence": 1.06, "conduction": 4.61}}, "G₀W₀ from HSE06, in the bulk crystal, on HSE06's scale, with no like correction to the defect's levels": {"known_error": "G₀W₀'s edges aren't shown to be better than the hybrids'. It has no vertex terms or vibrations, its gap of Si is 1.41 eV, or 26% over the 1.12 measured at room temperature, and a start from r²SCAN made seven crystals' gaps 6 to 15% narrower.", "GaN": {"valence": -0.8, "conduction": 3.11}}}, "lowest held charges as the Fermi level rises through the gap of GaN": {"HSE06": ["0", "−1"], "HISS": ["0", "−1"], "TASK": ["0", "−1"], "r²SCAN": ["0", "−1"]}, "charge_transition_levels": [{"charges": "0/−1", "eV": {"HSE06": 1.56, "HISS": 2.03, "TASK": 1.04, "r²SCAN": 1.06}, "against GaN": {"in the gap": ["HSE06", "HISS", "TASK", "r²SCAN"]}, "in_HSE06": {"both_charges_can_be_the_lowest": true, "mass_weighted_distortion_angstrom_root_u": 1.8, "from the edges of GaN, eV": {"over_valence": 1.56, "under_conduction": 1.65}, "from the edges of amorphous Si₃N₄, eV": {"over_valence": 0.55, "under_conduction": 3.89}, "at the fixed atoms of charge 0": {"vertical_level_eV": 2.26, "relaxation_energy_eV": 0.7}, "at the fixed atoms of charge −1": {"vertical_level_eV": 0.93, "relaxation_energy_eV": 0.63}, "eV in a cell of twice the area": 1.55}}], "charge_states": [{"charge": "0", "formation_energy_eV": {"HSE06": 2.43, "HISS": 2.48, "r²SCAN": 2.26}, "in_HSE06": {"net_spin_moment_mu_B": 1, "atoms": [{"atom": "N12", "bonds_angstrom": {"Ga29": 1.894, "Ga22": 1.896, "Ga10": 1.915}, "bond_angles_degrees": [113.6, 116.5, 118.1], "iao_charge": -0.59, "iao_charge_in_the_clean_stack": -0.83}], "largest_move_of_a_host_atom_angstrom": {"within 5 Å": 0.15, "beyond": 0.03}, "hirshfeld_spins": {"N12": 0.73}, "hyperfine_couplings_MHz": [{"atom": "Ga29", "isotope": "Ga-69", "isotropic": -110.8, "principal_values": [-113.9, -111.4, -107.0]}, {"atom": "N12", "isotope": "N-14", "isotropic": 35.5, "principal_values": [-3.0, -2.9, 112.4]}, {"atom": "Ga22", "isotope": "Ga-69", "isotropic": -102.7, "principal_values": [-104.5, -102.6, -100.9]}, {"atom": "N48", "isotope": "N-14", "isotropic": 6.6, "principal_values": [3.9, 3.9, 12.0]}], "localised_orbitals": [{"eV": 2.11, "spin": "down", "filling": 0.0, "share_on_the_near_atoms": 0.92, "largest_shares": {"N12": 0.66}}], "included_correction_for_periodic_images_eV": 0.0, "near_atoms_angstrom": {"N12": [0.0, 0.0, 0.0], "Ga29": [1.61, 0.8, 0.6], "Ga22": [-1.56, 0.84, 0.67], "Ga10": [-0.06, -1.91, -0.15], "N48": [1.59, 0.12, 2.43], "N47": [-1.6, 0.12, 2.47], "N32": [1.52, -2.53, 0.76], "N11": [-3.04, 0.1, -0.26], "N16": [3.09, 0.1, -0.43], "N281": [-1.28, 0.06, -2.85], "N28": [-1.67, -2.54, 0.73], "N283": [-0.13, -2.51, -1.89], "N30": [1.58, 2.73, 0.42], "N24": [-1.51, 2.77, 0.46], "N298": [1.49, -0.5, -2.88], "Si197": [-0.08, -1.25, -3.07], "Ga6": [0.02, 3.36, -0.67]}}, "change of HSE06's formation energy in a cell of twice the area, eV": 0.0}, {"charge": "−1", "formation_energy_eV": {"HSE06": 3.99, "HISS": 4.51, "r²SCAN": 3.32}, "in_HSE06": {"net_spin_moment_mu_B": 0, "atoms": [{"atom": "N12", "bonds_angstrom": {"Ga29": 1.828, "Ga22": 1.833, "Ga10": 1.859}, "bond_angles_degrees": [110.6, 112.4, 114.0], "iao_charge": -0.94, "iao_charge_in_the_clean_stack": -0.83}], "largest_move_of_a_host_atom_angstrom": {"within 5 Å": 0.08, "beyond": 0.11}, "localised_orbitals": [{"eV": 1.12, "spin": "both", "filling": 1.0, "share_on_the_near_atoms": 0.81, "largest_shares": {"N12": 0.49}}], "included_correction_for_periodic_images_eV": 0.11, "near_atoms_angstrom": {"N12": [0.0, 0.06, -0.15], "Ga22": [-1.48, 0.8, 0.63], "Ga29": [1.52, 0.76, 0.59], "Ga10": [-0.05, -1.8, -0.16], "N48": [1.61, 0.12, 2.46], "N47": [-1.62, 0.12, 2.48], "N11": [-3.04, 0.09, -0.26], "N32": [1.52, -2.53, 0.76], "N16": [3.08, 0.1, -0.42], "N28": [-1.66, -2.54, 0.72], "N283": [-0.13, -2.51, -1.89], "N30": [1.58, 2.72, 0.44], "N24": [-1.52, 2.76, 0.47], "N281": [-1.32, 0.04, -2.94], "Si197": [-0.09, -1.25, -3.06], "N298": [1.49, -0.51, -2.92], "Ga6": [0.02, 3.33, -0.66]}}, "change of HSE06's formation energy in a cell of twice the area, eV": -0.01}], "charges_tried_and_not_held": {"HSE06": {"+1": "the charge or a change of bonds went elsewhere in the stack"}, "r²SCAN": {"+1": "a hole lay in the stack's own filled states, wholly or in part"}}, "agreement_of_the_functionals": {"formation_energies_of_one_sign": "2 of 2"}, "run_times": ["r²SCAN relaxation in our DFT code, 5 runs (297 to 298 atoms): 88 to 1,212 s each on 16 vCPUs (AMD EPYC).", "search of the defect's forms with the learned potential PET-MAD (297 atoms): 318 s on 16 vCPUs (AMD EPYC).", "r²SCAN single point with a search for lower states in our DFT code, 3 runs (297 to 298 atoms): 146 to 424 s each on 16 vCPUs (AMD EPYC, Intel Xeon).", "r²SCAN rough single points on the proposed forms in our DFT code (297 atoms): 57 s on 16 vCPUs (Intel Xeon).", "HSE06 relaxation in our DFT code (298 atoms): 22 s on one H200.", "HSE06 single point with a search for lower states in our DFT code (298 atoms): 43 s on one H200.", "HSE06 relaxation in our DFT code (297 atoms): 544 s on 32 vCPUs (AMD EPYC).", "HSE06 relaxation in our DFT code, 3 runs (297 atoms): 483 to 4,861 s each on 16 vCPUs (AMD EPYC, AMD EPYC 9755, Intel Xeon 6975P-C).", "HSE06 single point with a search for lower states in our DFT code, 4 runs (297 atoms): 811 to 3,989 s each on 32 vCPUs (AMD EPYC, Intel Xeon).", "HISS single point with a search for lower states in our DFT code, 2 runs (297 atoms): 1,035 to 2,143 s each on 32 vCPUs (AMD EPYC, Intel Xeon).", "HISS single point with a search for lower states in our DFT code (298 atoms): 59 s on one H200.", "TASK single point with a search for lower states in our DFT code, 3 runs (297 to 298 atoms): 153 to 558 s each on 16 vCPUs (AMD EPYC, Intel Xeon).", "HSE06 relaxation in our DFT code (596 atoms): 509 s on 60 vCPUs (AMD EPYC).", "HSE06 relaxation in our DFT code, 2 runs (595 atoms): 41 to 71 s each on one H100."]}